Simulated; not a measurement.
{"film": "amorphous In–Ga–Zn oxide (In:Ga:Zn = 10:1:1)", "defect": "an oxygen vacancy", "method": "Plane-wave PAW DFT in VASP 6.6.1, with the potentials In_d, Ga_d_GW, Zn, O and H, at 450 eV, in a periodic amorphous cell of about 72 metal atoms, made self-consistent at the one k-point (¼, ¼, ¼). Each run begins with a rough one in PBEsol, which in a charged cell gives a BRMIX warning, as it starts from neutral atoms. Every run is a single point at a structure that r²SCAN relaxed in our DFT code, in a cell that a learned potential had quenched. A defect's structure is a minimum from a search about one site. It needn't be the lowest there, nor its charge the stable one. The cell has one defect for about 100 O, and a uniform background cancels any charge. Its O are matched to the perfect film's by the least movement, which also names any vacant site, and a distance from the defect is from the nearest of that site and its H. r²SCAN and LAK are meta-GGAs, and HSE06 is a screened hybrid. A shift is a core electron's binding energy, as XPS sees it, less its element's mean in the perfect cell. An initial-state shift has no hole, and is that of the depth of r²SCAN's 1s level, for the metals too. A shift with the hole comes from the cost in total energy of taking an electron from one atom's O 1s, In 3d, Ga 2p or Zn 2p shell and out of the cell, while the valence electrons relax, without spin, and the atoms and the other core electrons are held. That cost less the 1s level's depth is set against its mean over eight O, or two atoms of that metal, drawn at random from the perfect cell, and the difference is added to the initial-state shift. A defect's cell is aligned with the perfect one on the levels of the half of the atoms that lie furthest from the defect. The atoms described are any hydroxyl's O, the nearest metal to any H on metal and, where electrons are trapped, the nearby metal or pair of metals whose spheres gain most s electrons in r²SCAN. Beside an H, those must also match the metals that hold the electrons in our DFT code. If that leaves no O or no metal, the most changed one is added, which is that within 4 Å whose 1s level the defect moves most, up or down. In, Ga and Zn count as bonded to O within 2.65, 2.35 and 2.5 Å, and to H within 2.45, 2.2 and 2.25, and H to O within 1.3.", "film's_making": "The film is modelled by 7 cubic, periodic and stoichiometric cells of 177 atoms, with no surface and no hydrogen of their own. A learned potential cooled each from a melt, at 30 K/ps from 1,900 to 700 K, at no pressure. Most compositions were cooled more slowly, but those like this one then tend to crystallise. 1 more of this film's cells was dropped for beginning to crystallise. r²SCAN relaxed the cells to zero pressure, though a cube keeps a shear stress of about 1 GPa, and aged them: it put a vacancy (neutral, and +2) or a proton at each O, or a hydride beside each metal atom, relaxed, undid that and relaxed again, and kept any form that was over 0.04 eV lower with no O–O or metal–metal bond. A wider search can still find lower ones. A sputtered or ALD film isn't made so, and its structure may differ.", "known_errors": "An initial-state shift can have the wrong sign beside a defect: in our first 450 or so defects, r²SCAN's hole added 0.4 to 1.0 eV at a hydroxyl, and took 0.3 to 1.0 eV from a metal with trapped electrons, 0.2 ± 0.1 from a hydride's metal and 0.1 ± 0.2 from an O beside a vacancy. Beside a charged defect that was alone, with no free carriers, the shifts would be roughly 0.2 eV higher for each positive charge and lower for each negative one, which can be 100% of them, and that isn't added. The few drawn atoms leave the zero of the shifts with a hole unsure by about 0.04 eV, or 8% of a shift of 0.5 eV. In five defects' cells, a cutoff of 600 eV or four k-points moved r²SCAN's shifts by at most 0.01 eV, or 2% of their mean size. Between gases, such shifts were within about 5% of those of PySCF with all electrons, though each metal had only two or three gases. No larger cell was tried, and no second code has repeated a film.", "lab_check": "Against hydroxyls' measured O 1s shifts in eight crystalline hydroxides and oxyhydroxides, r²SCAN's were 14% (0.16 eV) off on average, mostly too small, which passes our bar of 25%. LAK's and HSE06's were 12% off. In amorphous InGaZnO₄, ZnGa₂O₄ and ZnAl₂O₄, seven separations of O 1s from a metal's line, less the same in that metal's own oxide, were 92% (0.23 eV) off in r²SCAN, which misses that bar, though the sources themselves scatter by 0.1 to 0.3 eV. The shifts of metal–metal bonds in GaSe and InSe had the right sign and were 33% too small, but are too few for a test. No shift at a vacancy or a hydride was checked.", "series": "XPS shifts: oxygen vacancies in amorphous In–Ga–Zn oxide (In:Ga:Zn = 10:1:1)", "cell": {"name": "cell 5, site 95", "atoms_with_no_defect": "In60 Ga6 Zn6 O105", "side_Å": 13.35, "film's_density_g/cm³": 6.57}, "charge": "0", "metals_about_the_vacant_site_in_the_perfect_film": "In3Ga", "atoms_within_4_Å_of_the_defect_or_described_below,_by_their_numbers_in_this_cell,_xyz_in_Å": "the vacant site: 0.00 0.00 0.00; Ga 60: 0.82 0.98 -1.15; In 25: -1.48 -0.77 -0.98; In 58: -0.60 1.76 1.54; In 4: 1.01 -2.63 0.53; O 148: -0.61 -2.74 -0.73; O 168: 0.47 2.80 -0.88; O 115: 1.43 1.62 2.09; O 171: 2.72 1.09 -0.76; O 102: 2.34 -1.79 -0.81; O 170: -2.93 -0.46 0.74; O 72: -0.44 -2.27 2.07; O 91: -2.13 2.36 0.26; O 100: 0.93 0.77 -2.98; O 104: -1.20 0.37 3.06; O 82: 2.29 -1.42 1.99; O 150: -2.95 0.30 -1.90; In 50: 0.69 -1.03 3.31; In 38: 3.46 -0.53 0.47; In 31: -2.30 -1.42 2.51; O 118: -1.26 -1.42 -3.28; Zn 66: 2.94 2.30 0.86", "about_this_form": ["In r²SCAN this form's highest filled level lies 0.3 to 0.7 eV under the conduction edge. "], "atoms": [{"line": "O 1s of atom 115", "is": "the most changed O within 4 Å", "neighbours_(and_how_many_O_each_metal_has)": "Ga at 1.85 Å (4 O), Zn at 2.07 Å (5 O), In at 2.12 Å (4 O)", "from_the_defect_Å": 3.01, "in_the_perfect_film": "Ga at 1.84 Å (4 O), Zn at 2.07 Å (5 O), In at 2.14 Å (5 O)", "moved_from_there_Å": 0.08, "initial-state_shift_in_r²SCAN_eV": 0.42, "of_which_the_change_from_the_perfect_film_eV": 0.27, "shift_with_the_hole_eV": {"r²SCAN": 0.46, "LAK": 0.47, "HSE06": 0.45}}, {"line": "Ga 2p of atom 60", "is": "a metal with a share of the trapped electrons", "neighbours": "O at 1.84, 1.88 and 1.94 Å; nearest metal In at 2.90 Å", "from_the_defect_Å": 1.72, "in_the_perfect_film": "O at 1.81, 1.85, 1.86 and 1.87 Å; nearest metal In at 3.11 Å", "moved_from_there_Å": 0.2, "s_electrons_gained_in_r²SCAN": 0.08, "initial-state_shift_in_r²SCAN_eV": 0.24, "of_which_the_change_from_the_perfect_film_eV": 0.19, "shift_with_the_hole_eV": {"r²SCAN": -0.37, "LAK": -0.38, "HSE06": -0.37}}, {"line": "In 3d of atom 25", "is": "a metal with a share of the trapped electrons", "neighbours": "O at 2.04, 2.17, 2.27, 2.39 and 2.56 Å; nearest metal Ga at 2.90 Å", "from_the_defect_Å": 1.94, "in_the_perfect_film": "O at 2.02, 2.14, 2.20, 2.24, 2.29 and 2.36 Å; nearest metal In at 3.23 Å", "moved_from_there_Å": 0.29, "s_electrons_gained_in_r²SCAN": 0.06, "initial-state_shift_in_r²SCAN_eV": 0.29, "of_which_the_change_from_the_perfect_film_eV": 0.39, "shift_with_the_hole_eV": {"r²SCAN": -0.24, "LAK": -0.25, "HSE06": -0.29}}], "other_atoms_within_4_Å": {"columns": "the atom (and its neighbours), its distance from the defect in Å, its initial-state shift in r²SCAN, and the change in that from the perfect film, in eV", "rows": ["In 58 (4 O, was 5 O) 2.42 0.36 0.38", "In 4 (5 O, was 6 O) 2.86 0.13 0.21", "O 148 (In4) 2.90 0.30 0.05", "O 168 (In2Ga) 2.98 0.01 -0.02", "O 171 (In2GaZn) 3.03 0.56 -0.11", "O 102 (In3) 3.05 0.15 0.07", "O 170 (In4) 3.06 -0.16 0.04", "O 72 (In3, was In4) 3.11 0.07 0.00", "O 91 (In3) 3.19 -0.12 0.18", "O 100 (In2Ga) 3.21 0.08 -0.20", "O 104 (In4) 3.31 0.37 0.07", "O 82 (In4) 3.35 0.35 0.03", "O 150 (In3) 3.52 -1.06 -0.08", "In 50 (5 O) 3.54 0.38 -0.01", "In 38 (5 O) 3.54 -0.10 -0.03", "In 31 (5 O) 3.69 -0.02 0.01", "O 118 (In4) 3.79 0.28 -0.04", "Zn 66 (5 O) 3.84 0.14 0.02"]}, "initial-state_shifts_in_r²SCAN_of_the_cell's_104_O": {"mean_change_from_the_perfect_film_of_the_13_within_4_Å_eV": 0.02, "greatest_eV": {"here": 0.72, "at_the_same_sites_in_the_perfect_film": 0.67}, "number_over_+0.8_eV": {"here": 0, "at_the_same_sites_in_the_perfect_film": 0}}, "mean_seconds_for_one_hole_on_16_vCPUs,_with_the_last_two_starting_from_r²SCAN's_orbitals": {"the start in PBEsol": 318, "r²SCAN": 491, "LAK": 548, "HSE06": 3359}, "run_times": ["r²SCAN ground state, with core levels and field gradients, in VASP, 2 runs (176 to 177 atoms): 831 to 845 s each on 16 vCPUs (AMD EPYC).", "single points with a core hole in r²SCAN, then LAK, then HSE06, in VASP, 3 runs (176 atoms): 3,923 to 5,407 s each on 16 vCPUs (AMD EPYC, Intel Xeon).", "LAK ground state, with core levels and field gradients, in VASP (176 atoms): 1,163 s on 16 vCPUs (AMD EPYC).", "HSE06 ground state, with core levels and field gradients, in VASP (176 atoms): 4,200 s on 16 vCPUs (Intel Xeon)."]}